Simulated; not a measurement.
{"formula": "CoZn13", "space_group": "C2/m", "property": "optical response and colour of a metal", "method": {"name": "r²SCAN", "program": "dft", "known_error": "In our tests on 21 metals, its reflectance near 633 nm missed the measured one by 4 percentage points in the median, but by 19 to 28 in copper, TiN and AuAl₂, and in an earlier test by 38 in VN."}, "notes": ["The spectrum is that of independent particles, without local fields or spin–orbit coupling. The free electrons' damping isn't calculated, but taken as 0.1 eV. The transitions between bands are smeared by 0.1 eV, and their lifetimes, which would smooth peaks and dips, are left out.", "A reflectance is a flat surface's at normal incidence, and the colour is that of its mirror reflection in daylight. They and ε are means over polarisations. The film is free-standing and has that mean ε, and the sunlight is AM1.5G. The sphere is far smaller than the wavelength, and a value for a range is a mean over photon energy.", "The lowest plasmon is taken as the first energy at which ε₁ rises through zero with an ε₂ under 2, or under 5 if that zero is sharp. The strongest peak of energy loss can lie far higher. Over 8 eV ε₁ often grazes zero, so the plasmon can be many eV wide, and another zero could have counted. Its energy hasn't been tested against measurement."], "structure": {"cell": {"a": 10.587, "b": 7.459, "c": 4.985, "beta": 100.81}, "sites": [["Co", "2a", 0, 0, 0], ["Zn", "2c", 0, 0, 0.5], ["Zn", "4i", 0.2219, 0, 0.8695], ["Zn", "4i", 0.3867, 0, 0.5662], ["Zn", "8j", 0.0765, 0.2928, 0.8162], ["Zn", "8j", 0.1766, 0.1798, 0.2995]], "relaxed_in": "r²SCAN", "starting_structure": "a measured one from the Crystallography Open Database"}, "values": {"unscreened_plasma_energy_of_free_electrons_eV": 5.09, "least_unscreened_plasma_energy_over_polarisations_eV": 4.94, "polarisation_of_plasmon_and_onset": "none, as they are those of the mean ε", "lowest_plasmon_eV": 12.84, "interband_onset_eV": null, "reflectance_percent": {"450 nm": 71, "550 nm": 69, "633 nm": 67, "650 nm": 67}, "permittivity_at_633_nm": {"ε1": -2.5, "ε2": 45}, "interband_ε2": {"0.5 eV": 54, "0.75 eV": 39, "1 eV": 42, "1.25 eV": 44, "1.5 eV": 44, "2 eV": 45, "3 eV": 22, "5 eV": 3.9}, "plasmonic_quality_−ε1/ε2_at_633_nm": 0.06, "colour_CIELAB": {"L*": 86, "a*": 0, "b*": -2, "C*": 2}, "sunlight_absorbed_by_an_opaque_piece_percent": 32, "daylight_through_a_10_nm_film_percent": 9, "width_of_hyperbolic_range_eV": 0.0, "absorption_of_a_small_sphere_in_water_um2_per_um3": {"400 to 700 nm": 7.1, "700 to 1350 nm": 3.0}, "mean_interband_ε2_from_800_to_2500_nm": 43}, "ground_state": {"method": "r²SCAN", "program": "dft", "energy_above_hull_meV_per_atom": 0, "magnetic_order": "none"}, "notes_on_the_results": {"notes": ["The free electrons' plasma energy is 5.09 eV (5.2 along b, 5.2 nearly perpendicular to the ab plane and 4.9 at 8° from a). The mean ε₁ first rises through zero at 0.87 eV, but with an ε₂ of 44 that is too damped to count as a plasmon. The lowest zero that is sharp, or has little loss, is the plasmon at 12.84 eV.", "The mean ε₂ of the transitions between bands is already over 1 at 0.3 eV, the lowest energy that is looked at, so no onset is given. A clear window, in which it stays under 1 just above the plasmon, is looked for only where the plasmon lies under 5 eV.", "At 633 nm, by axis, ε is −6.6 + 46i at 33° from c, −4.5 + 44i along b and 3.5 + 46i at 23° from a. Depending on the polarisation, the reflectance runs from 65 to 68%, a contrast of 3 points.", "The absorption of a small sphere of it in water has no strong, clear peak between 0.5 and 5 eV, but rises to 57 μm² per μm³ by 5 eV. The sphere's plasmon needs ε₁ near −3.5 and a small ε₂.", "From 0.79 eV to 1.10 eV, ε₁ is negative for one polarisation and positive for another, and that is the widest of several such stretches. But to count as hyperbolic it has to be larger in size than ε₂ in both, and no such range is 0.05 eV wide. Within that stretch it comes nearest at 0.92 eV, where ε is −10 + 43i at 17° from c and 12 + 51i along b."]}, "run_times": {"this_property": ["r²SCAN single point with independent-particle optics (14 atoms, 324 k-points, 66 empty bands): 20 min on 16 vCPUs (AMD EPYC)."]}}